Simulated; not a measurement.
{"formula": "Pt2Sc2O7", "space_group": "Fd-3m", "property": "electronic permittivity and Born charges", "method": {"name": "HSE06 perturbation theory, with the ions held, on the structure from r²SCAN", "program": "dft", "known_error": "In our tests of HSE06 on 19 crystals without moments, the electronic permittivity was typically 2% from the measured one, and at worst 35% too low."}, "notes": ["The indices and the reflectance, at normal incidence, hold well below the gap and above the vibrations, and the polarisability is by Clausius and Mossotti's relation.", "Tensors have x along a and y in the plane of a and b, and a Born tensor is that of the atom at its site's listed position, with a row for each direction of the field. An element's sites are numbered in the structure's order.", "The structure's stability wasn't tested in HSE06.", "The values leave out spin–orbit coupling.", "The remaining notes are on the crystal's structure and ground state.", "In our tests on compounds of Rh, Ir, Pd, Pt or Au with oxygen or a halogen, the gap in r²SCAN was typically 30 to 50% narrower than HSE06's, which may itself be too wide."], "structure": {"origin_choice": 2, "cell": {"a": 9.86}, "sites": [["Pt", "16c", 0, 0, 0], ["Sc", "16d", 0.5, 0.5, 0.5], ["O", "8b", 0.375, 0.375, 0.375], ["O", "48f", 0.3486, 0.125, 0.125]], "relaxed_in": "r²SCAN", "starting_structure": "a calculated one from the Materials Project"}, "values": {"electronic_permittivity": 5.99, "refractive_index": 2.45, "principal_refractive_indices": [2.447, 2.447, 2.447], "birefringence": 0.0, "reflectance_below_the_gap": 0.176, "electronic_polarisability_Å3_per_formula_unit": 17.9, "electronic_permittivity_tensor": [[5.99, 0, 0], [0, 5.99, 0], [0, 0, 5.99]], "born_charges_e": [{"site": "Pt", "mean": 2.93, "tensor": [[2.93, -0.97, -0.97], [-0.97, 2.93, -0.97], [-0.97, -0.97, 2.93]]}, {"site": "Sc", "mean": 3.97, "tensor": [[3.97, -0.03, -0.03], [-0.03, 3.97, -0.03], [-0.03, -0.03, 3.97]]}, {"site": "O1", "mean": -2.64}, {"site": "O2", "mean": -1.86, "tensor": [[-1.49, 0, 0], [0, -2.04, 0.88], [0, 0.88, -2.04]]}]}, "ground_state": {"method": "r²SCAN", "program": "dft", "energy_above_hull_meV_per_atom": 0, "magnetic_order": "none"}, "run_times": {"this_property": ["HSE06 single point (22 atoms, 16 k-points): 10 s on 16 vCPUs (AMD EPYC).", "HSE06 DFPT permittivity and Born charges with their ground state (22 atoms, 16 k-points, further k-points of its own for the field's response): 35 s on 16 vCPUs (AMD EPYC).", "Together these used 12 vCPU-minutes."]}}